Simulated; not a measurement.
{"material": "amorphous SiO₂/largely crystalline HfO₂ with an oxide layer of 75% W and 25% Yb", "family": "dipole layers between amorphous silica and largely crystalline hafnia", "design": {"dopant": "W", "codopant": "Yb", "share": 25}, "added_cations_1e14_per_cm2": {"W": 5.44, "Yb": 1.81}, "method": "Learned potentials made this structure. NEP89 quenched the two films, and PET-MAD relaxed them, and then, with every mass set to 25 u, melted the middle of the stack at 5000 K, held it at 3200 K for 4.5 ps, cooled it to 1400 K in 9 ps and then to 100 K, and relaxed it. r²SCAN in VASP at 420 eV (PAW, Γ point, dipole correction) then relaxed it for up to 12 steps, towards 0.12 eV/Å. Atoms tagged 0 stayed where the potentials put them, and those tagged 2 moved as one body. A threshold shift is the vacuum step of a blank, which is the same stack with a layer of HfO₂, less this stack's. The learned potential is poor for open 4f shells, so it melted Lu in place of Yb, and only the DFT relaxation tells the two apart. There Yb is trivalent, with its 4f electrons held in the core, so their levels are left out of the gap. Our DFT code has no PAW file of Eu, Gd or Yb with 4f in the core, so VASP calculated these cells. The undoped ones are our DFT code's.", "check_against_measurements": "This method missed its check: for six elements, differences between mean shifts were 0.32 V off, where 0.25 was allowed and predicting no change gives 0.44. That supports a large change's direction, and not its size. The other quantities are unchecked. No measured shift was compared for W. No measured shift was compared for Yb.", "limits": "There is no silicon channel, gate metal or fixed charge, and the layer was put at the interface by hand. The potentials have no explicit long-range electrostatics. PET-MAD's energies favour large dipoles more than r²SCAN's do, so it probably exaggerates differences between layers. The slab's free faces can set its gap. The melt's height is fixed by an assumed volume for each oxide, which the added thickness mostly repeats.", "note": "This is one small glass. Its step scatters from glass to glass by 0.6 to 1.2 V, depending on the layer, so only the mean of many is a prediction. A state's shares are of its weight inside VASP's PAW spheres, and another division would give other shares.", "zero_of_the_shifts": "The blank only adds HfO₂ to HfO₂, which should shift nothing, yet its vacuum step lies 0.26 ± 0.05 V from that of the stack with no layer, for an unknown cause. So the zero of these shifts is unsure by about that much, and those from the blank were mostly more negative than the measured ones. This layer's mean shift is negative from the blank and positive from the stack with no layer, so the calculation doesn't show which way it moves a threshold.", "threshold_shift_of_all_cells_V": {"mean": -0.183, "standard_error": 0.09, "cells": 126, "mean_from_the_stack_with_no_layer": 0.083}, "r2SCAN": {"vacuum_step_hafnia_less_silica_eV": -1.16, "slab_gap_eV": 2.744, "highest_filled_state_shares": {"O": 0.94, "Si": 0.0, "Hf": 0.04, "W": 0.01, "Yb": 0.01}, "lowest_empty_state_shares": {"O": 0.2, "Si": 0.0, "Hf": 0.05, "W": 0.73, "Yb": 0.01}, "threshold_shift_V": -0.399, "largest_force_left_eV_per_angstrom": 0.325, "dopants": {"W": {"effective_coordination_number": 4.76, "oxygen_bond_angstrom": 1.863, "share_of_its_oxygens_on_Si": 0.14, "share_of_its_oxygens_on_Hf": 0.62}, "Yb": {"effective_coordination_number": 5.42, "oxygen_bond_angstrom": 2.214, "share_of_its_oxygens_on_Si": 0.64, "share_of_its_oxygens_on_Hf": 0.09}}, "Si_O_Si_bridges": 43, "oxygens_on_one_Si": 10, "O_O_bonds": 0}, "structure_from_the_learned_potentials": {"cell_angstrom": [10.5, 10.5, 30.0], "elements": "O O Si O O O O Si Si O O Si O O O Si O O Si Si Si O O Si O O O Si O O Si Si O O O O O Si Si O O O Si Si O O Si O O Si O O O O O O O O O Si O Si Si O O O O Si Si O O Si O Hf O Hf O Hf Hf O O Hf Hf O O O O Hf O O O O O O O Hf O Hf O Hf O Hf O O Hf O O Hf O O O Hf O Hf O O O O O Hf O O O Hf O O O O Hf Hf O Hf Hf Hf O O O Hf O O O O O Hf O W W O O O O O Yb O Yb O O O O O O O O O O W O W W O O W O", "tags": "01110100010100111001001000001100110001001010111011101010000110101111011111221112112122221122211211111212211122222222111112111212122112122221122211111111111111111111111111111", "positions_angstrom": [[2.293, 9.936, 7.04], [7.623, 0.496, 9.988], [3.919, 6.958, 10.923], [1.76, 6.223, 15.156], [10.026, 10.475, 7.245], [7.597, 6.919, 16.298], [7.614, 9.796, 5.936], [3.198, 8.731, 6.445], [0.568, 2.601, 8.513], [4.481, 0.401, 12.539], [9.346, 1.275, 5.148], [3.824, 10.106, 11.283], [1.461, 1.271, 8.52], [9.196, 4.045, 5.279], [9.103, 2.444, 14.689], [6.357, 6.122, 9.626], [7.357, 2.25, 19.69], [6.15, 9.936, 8.092], [1.002, 10.329, 7.939], [6.968, 3.888, 11.555], [3.392, 6.002, 7.321], [3.493, 7.612, 7.598], [7.773, 5.018, 12.352], [0.441, 7.893, 5.645], [5.853, 1.203, 6.13], [0.282, 7.858, 7.286], [1.754, 5.787, 7.388], [6.083, 5.442, 6.587], [7.501, 6.865, 10.503], [4.808, 0.14, 10.096], [0.398, 6.431, 8.097], [9.341, 2.633, 6.068], [6.396, 4.56, 10.174], [3.438, 3.343, 10.633], [2.081, 8.043, 5.373], [0.166, 2.857, 6.971], [4.703, 9.292, 5.963], [2.886, 4.417, 9.609], [6.062, 10.117, 6.475], [10.09, 9.16, 5.064], [5.025, 3.138, 18.136], [6.029, 2.026, 8.591], [4.768, 5.027, 13.225], [9.2, 10.286, 5.84], [0.829, 9.515, 9.322], [1.396, 3.855, 9.144], [0.815, 10.022, 10.859], [9.614, 5.577, 7.501], [10.021, 0.519, 11.165], [2.13, 2.109, 15.461], [9.694, 2.357, 9.404], [6.267, 6.156, 8.03], [3.311, 4.375, 13.435], [4.55, 5.86, 6.12], [2.27, 0.269, 11.252], [10.116, 6.56, 5.133], [7.469, 5.895, 5.814], [5.995, 3.833, 6.591], [8.076, 2.392, 7.048], [6.149, 0.537, 9.264], [3.55, 8.506, 11.267], [9.087, 5.544, 5.924], [8.834, 1.488, 10.481], [3.85, 4.76, 8.291], [0.812, 8.584, 11.612], [1.359, 3.24, 14.479], [5.082, 7.069, 9.86], [0.362, 7.04, 11.326], [6.465, 2.39, 7.073], [7.927, 2.58, 11.366], [0.302, 6.643, 9.717], [7.91, 6.623, 12.083], [6.463, 7.083, 20.992], [7.979, 5.913, 20.698], [4.621, 0.506, 22.927], [8.113, 1.768, 24.506], [7.955, 4.077, 16.65], [0.907, 6.108, 20.809], [3.017, 3.68, 18.547], [6.359, 2.919, 24.935], [6.12, 9.205, 18.031], [10.488, 0.389, 17.283], [9.859, 4.354, 23.403], [0.903, 7.268, 19.071], [4.62, 5.756, 22.921], [9.866, 0.477, 24.88], [1.11, 0.511, 22.922], [4.615, 7.015, 24.503], [1.125, 0.858, 15.77], [9.768, 2.281, 17.799], [9.869, 8.169, 24.933], [8.116, 8.484, 23.12], [4.618, 8.483, 23.114], [6.416, 10.121, 21.213], [3.406, 1.678, 14.55], [4.614, 1.768, 24.506], [8.433, 10.024, 19.055], [4.615, 0.342, 20.775], [6.805, 5.052, 18.892], [4.566, 6.5, 20.688], [1.724, 2.214, 19.72], [1.111, 1.769, 24.504], [2.898, 5.383, 17.579], [1.11, 3.235, 23.113], [1.112, 7.019, 24.5], [2.806, 10.096, 21.324], [2.706, 6.751, 21.262], [9.884, 8.572, 19.452], [6.37, 0.478, 24.877], [4.613, 3.23, 23.111], [2.862, 5.726, 24.865], [9.866, 9.606, 23.406], [8.109, 5.761, 22.922], [2.862, 4.349, 23.4], [8.11, 3.234, 23.115], [1.104, 5.759, 22.92], [3.904, 10.39, 18.949], [9.856, 1.807, 20.828], [9.162, 4.918, 19.023], [7.825, 8.941, 17.123], [4.268, 7.673, 19.128], [2.863, 8.166, 24.931], [4.715, 8.562, 13.961], [1.612, 6.735, 17.235], [9.911, 4.536, 21.302], [6.364, 5.726, 24.879], [9.884, 9.807, 21.223], [6.363, 8.168, 24.936], [1.112, 0.621, 20.771], [6.369, 9.601, 23.408], [8.121, 0.511, 22.924], [10.318, 3.306, 19.581], [8.176, 0.593, 20.708], [6.362, 4.353, 23.405], [9.642, 7.168, 20.951], [9.861, 2.92, 24.933], [2.863, 0.477, 24.873], [8.115, 7.016, 24.507], [2.862, 2.918, 24.931], [1.255, 5.992, 12.275], [9.926, 8.903, 17.234], [1.115, 8.486, 23.109], [9.86, 5.727, 24.875], [2.866, 9.602, 23.406], [6.846, 9.191, 15.303], [5.879, 7.586, 14.808], [8.457, 5.705, 17.424], [8.343, 7.293, 18.647], [6.552, 1.858, 15.383], [1.379, 4.623, 19.538], [5.592, 3.67, 12.542], [10.104, 5.936, 16.847], [5.138, 0.246, 14.644], [10.038, 5.117, 14.147], [3.555, 2.412, 12.469], [7.126, 7.398, 13.243], [8.514, 0.453, 16.533], [4.286, 4.643, 20.012], [0.756, 10.185, 19.04], [2.802, 5.955, 10.277], [4.269, 10.176, 16.366], [4.875, 2.22, 20.581], [6.582, 4.371, 21.291], [5.502, 5.685, 14.491], [2.453, 2.742, 16.9], [5.993, 3.512, 19.622], [2.594, 8.402, 17.148], [1.219, 5.067, 13.941], [8.145, 2.254, 16.062], [4.6, 6.24, 12.189], [5.016, 7.552, 16.373], [4.265, 9.03, 17.79], [9.453, 7.006, 12.063]]}, "structure_after_r2SCAN": {"cell_angstrom": [10.5, 10.5, 30.0], "elements": "O O Si O O O O Si Si O O Si O O O Si O O Si Si Si O O Si O O O Si O O Si Si O O O O O Si Si O O O Si Si O O Si O O Si O O O O O O O O O Si O Si Si O O O O Si Si O O Si O Hf O Hf O Hf Hf O O Hf Hf O O O O Hf O O O O O O O Hf O Hf O Hf O Hf O O Hf O O Hf O O O Hf O Hf O O O O O Hf O O O Hf O O O O Hf Hf O Hf Hf Hf O O O Hf O O O O O Hf O W W O O O O O Yb O Yb O O O O O O O O O O W O W W O O W O", "tags": "01110100010100111001001000001100110001001010111011101010000110101111011111221112112122221122211211111212211122222222111112111212122112122221122211111111111111111111111111111", "positions_angstrom": [[2.293, 9.936, 7.04], [7.629, 0.479, 9.972], [3.929, 6.949, 10.904], [1.725, 5.902, 15.102], [10.026, 10.475, 7.245], [7.495, 6.745, 16.167], [7.614, 9.796, 5.936], [3.198, 8.731, 6.445], [0.568, 2.601, 8.513], [4.434, 0.39, 12.522], [9.346, 1.275, 5.148], [3.822, 10.092, 11.259], [1.461, 1.271, 8.52], [9.196, 4.045, 5.279], [9.164, 2.176, 14.595], [6.39, 6.101, 9.62], [7.24, 1.997, 19.503], [6.15, 9.936, 8.092], [1.002, 10.329, 7.939], [6.965, 3.847, 11.538], [3.392, 6.002, 7.321], [3.493, 7.612, 7.598], [7.79, 4.978, 12.322], [0.441, 7.893, 5.645], [5.853, 1.203, 6.13], [0.282, 7.858, 7.286], [1.754, 5.787, 7.388], [6.083, 5.442, 6.587], [7.575, 6.822, 10.46], [4.809, 0.138, 10.085], [0.398, 6.431, 8.097], [9.341, 2.633, 6.068], [6.41, 4.541, 10.155], [3.367, 3.369, 10.697], [2.081, 8.043, 5.373], [0.166, 2.857, 6.971], [4.703, 9.292, 5.963], [2.878, 4.421, 9.614], [6.062, 10.117, 6.475], [10.09, 9.16, 5.064], [4.832, 2.895, 17.99], [6.029, 2.026, 8.591], [4.769, 4.922, 13.161], [9.2, 10.286, 5.84], [0.838, 9.501, 9.313], [1.389, 3.861, 9.135], [0.807, 9.998, 10.851], [9.614, 5.577, 7.501], [10.019, 0.492, 11.154], [2.06, 1.937, 15.307], [9.701, 2.345, 9.405], [6.267, 6.156, 8.03], [3.313, 4.286, 13.416], [4.55, 5.86, 6.12], [2.256, 0.256, 11.235], [10.116, 6.56, 5.133], [7.469, 5.895, 5.814], [5.995, 3.833, 6.591], [8.076, 2.392, 7.048], [6.15, 0.535, 9.265], [3.543, 8.498, 11.219], [9.087, 5.544, 5.924], [8.837, 1.469, 10.474], [3.85, 4.76, 8.291], [0.808, 8.556, 11.602], [1.424, 2.87, 14.005], [5.14, 7.068, 9.897], [0.354, 7.016, 11.318], [6.465, 2.39, 7.073], [7.938, 2.551, 11.356], [0.274, 6.631, 9.714], [7.926, 6.577, 12.051], [6.338, 6.815, 20.87], [7.84, 5.66, 20.569], [4.482, 0.246, 22.77], [7.974, 1.508, 24.349], [7.963, 3.86, 16.523], [0.768, 5.849, 20.676], [2.859, 3.533, 18.376], [6.22, 2.659, 24.778], [6.044, 9.051, 17.906], [10.495, 0.067, 17.149], [9.72, 4.094, 23.247], [0.79, 7.03, 18.986], [4.481, 5.496, 22.764], [9.727, 0.218, 24.723], [0.97, 0.251, 22.766], [4.476, 6.756, 24.346], [1.123, 0.648, 15.653], [9.688, 2.0, 17.624], [9.73, 7.909, 24.776], [7.977, 8.224, 22.963], [4.479, 8.223, 22.958], [6.292, 9.876, 21.061], [3.467, 1.573, 14.593], [4.475, 1.508, 24.349], [8.357, 9.783, 18.918], [4.49, 0.088, 20.636], [6.679, 4.802, 18.751], [4.432, 6.258, 20.551], [1.56, 1.961, 19.531], [0.972, 1.509, 24.348], [2.755, 5.304, 17.588], [0.971, 2.975, 22.956], [0.973, 6.759, 24.343], [2.671, 9.866, 21.183], [2.573, 6.474, 21.114], [9.769, 8.311, 19.357], [6.23, 0.218, 24.721], [4.474, 2.97, 22.954], [2.723, 5.466, 24.708], [9.727, 9.346, 23.25], [7.97, 5.502, 22.766], [2.722, 4.089, 23.244], [7.971, 2.974, 22.958], [0.965, 5.499, 22.763], [3.787, 10.226, 18.814], [9.714, 1.543, 20.658], [9.058, 4.687, 18.881], [7.761, 8.766, 17.039], [4.184, 7.513, 19.05], [2.724, 7.906, 24.774], [4.686, 8.477, 13.849], [1.47, 6.616, 17.118], [9.776, 4.264, 21.157], [6.225, 5.466, 24.722], [9.748, 9.56, 21.094], [6.224, 7.908, 24.78], [0.98, 0.385, 20.628], [6.23, 9.341, 23.252], [7.982, 0.251, 22.767], [10.178, 3.058, 19.45], [8.042, 0.34, 20.56], [6.223, 4.093, 23.248], [9.506, 6.898, 20.836], [9.722, 2.66, 24.776], [2.724, 0.217, 24.716], [7.976, 6.756, 24.35], [2.723, 2.658, 24.774], [1.237, 5.908, 12.212], [9.892, 8.609, 17.138], [0.976, 8.226, 22.952], [9.72, 5.467, 24.718], [2.727, 9.342, 23.249], [6.781, 9.066, 15.256], [5.824, 7.472, 14.727], [8.356, 5.516, 17.289], [8.226, 7.073, 18.538], [6.601, 1.612, 15.423], [1.231, 4.36, 19.423], [5.598, 3.612, 12.491], [10.007, 5.777, 16.71], [5.147, 0.144, 14.598], [10.04, 4.777, 14.048], [3.278, 2.301, 12.501], [7.098, 7.359, 13.166], [8.578, 0.152, 16.404], [4.14, 4.399, 19.873], [0.646, 9.911, 18.941], [2.797, 5.988, 10.221], [4.166, 9.99, 16.247], [4.778, 1.964, 20.462], [6.443, 4.105, 21.146], [5.506, 5.57, 14.426], [2.171, 2.796, 16.66], [5.845, 3.256, 19.464], [2.452, 8.267, 17.04], [1.222, 4.838, 13.778], [8.241, 2.018, 16.013], [4.543, 6.168, 12.166], [4.905, 7.405, 16.279], [4.172, 8.841, 17.664], [9.469, 6.969, 12.102]]}, "run_times": ["melt and quench of 2 cells with the learned potential PET-MAD, 64 runs (173 atoms): 2,274 to 6,916 s each on 4 vCPUs (AMD EPYC, Intel Xeon).", "r²SCAN relaxation in VASP, 128 runs (173 atoms): 1,358 to 14,206 s each on 16 vCPUs (AMD EPYC, Intel Xeon).", "HSE06 single point in VASP, 4 runs (173 atoms): 2,264 to 3,886 s each on 16 vCPUs (AMD EPYC, Intel Xeon)."]}